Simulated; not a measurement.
{"formula": "CsB5O8", "space_group": "P2_1/c", "property": "refractive index and optical absorption", "method": {"name": "r²SCAN by independent particles, moved to HSE06's gap, without excitons, local fields, phonons or spin–orbit coupling", "program": "dft", "known_error": "In our tests on 54 crystals with direct gaps over 1.2 eV, it missed the refractive index measured below the gap by 3% on average, while Abbe numbers were about a quarter too high, and absorption near the edge was often only half the measured."}, "notes": ["The onsets share the error of HSE06's gap. In our tests on 19 crystals other than halides to which it gave over 6 eV, HSE06 missed the measured gap, mostly an edge of absorption, by 0.65 eV on average, and was usually too narrow.", "The remaining notes are on the crystal's structure and ground state.", "The gap in r²SCAN is typically 20 to 30% too narrow, by our tests."], "structure": {"cell": {"a": 7.127, "b": 9.652, "c": 11.428, "beta": 116.59}, "sites": [["Cs", "4e", 0.198, 0.0099, 0.2815], ["B", "4e", 0.0311, 0.7541, 0.0182], ["B", "4e", 0.2271, 0.0956, 0.628], ["B", "4e", 0.3333, 0.2176, 0.0229], ["B", "4e", 0.3544, 0.6883, 0.508], ["B", "4e", 0.3684, 0.5867, 0.3208], ["O", "4e", 0.0275, 0.1538, 0.5784], ["O", "4e", 0.1085, 0.192, 0.9446], ["O", "4e", 0.2376, 0.7045, 0.5757], ["O", "4e", 0.2509, 0.6382, 0.3809], ["O", "4e", 0.257, 0.5158, 0.2074], ["O", "4e", 0.3685, 0.1452, 0.5904], ["O", "4e", 0.4232, 0.1097, 0.125], ["O", "4e", 0.439, 0.2189, 0.9383]], "relaxed_in": "r²SCAN", "starting_structure": "a calculated one from the Materials Project"}, "values": {"refractive_index_at_long_wavelengths": 1.56, "electronic_permittivity": 2.42, "refractive_index_at_589_nm": 1.57, "refractive_index_at_589_nm_by_polarisation": {"along b": 1.54, "nearly perpendicular to the ab plane": 1.56, "at 5° from a": 1.6}, "birefringence_at_long_wavelengths": 0.064, "birefringence_at_589_nm": 0.066, "abbe_number": 80, "onset_of_direct_absorption_at_1_per_μm_eV": 8.32, "onset_above_band_gap_eV": 0.51, "onset_of_direct_absorption_at_10_per_μm_eV": 8.46, "direct_absorption_at_589_nm_per_μm": 0, "efficiency_of_an_ideal_solar_cell_0.5_μm_thick_by_direct_absorption_percent": 0.0}, "ground_state": {"method": "r²SCAN", "program": "dft", "energy_above_hull_meV_per_atom": 0, "magnetic_order": "none"}, "notes_on_the_results": {"notes": ["Every transition is moved up by 1.12 eV, which makes the least direct gap 7.81 eV, as in HSE06. That is also its band gap.", "The transition across r²SCAN's least direct gap, at Γ, is forbidden or nearly so: its Kane energy 2|p|²/m is under 0.01 eV. The first transition at that point whose mean Kane energy is 1 eV or more lies 0.67 eV higher.", "Direct absorption that is under 1 per μm, but can still matter in a thick piece, begins at the least direct gap of 7.81 eV.", "Some polarisation reaches 1 per μm at 8.25 eV, and at 8.34 eV all of them do, a spread of 0.08 eV. The first polarisation lies at 51° from a and the last along b, 90° apart.", "Up to 15 eV, the mean ε₂, smoothed by 0.1 eV, has peaks of 1.9 at 9.8 eV and 2.1 at 12.8 eV."]}, "run_times": {"this_property": ["HSE06 single point with band energies (56 atoms, 12 k-points, bands at 6 k-points): 31 s on 32 vCPUs (AMD EPYC).", "r²SCAN single point with independent-particle optics (56 atoms, 24 k-points, 321 bands, k·p interpolation between the k-points): 62 s on 16 vCPUs (AMD EPYC).", "r²SCAN single point with independent-particle optics (56 atoms, 24 k-points, 1 k-point for the optics, 117 empty bands): 28 s on 16 vCPUs (AMD EPYC).", "Together these used 41 vCPU-minutes."]}}